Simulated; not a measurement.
{"formula": "TaCoIrZn", "space_group": "F-43m", "property": "plasma frequency and Fermi velocity", "method": {"name": "r²SCAN", "program": "The DFT code and BoltzTraP2 26.3.1", "known_error": "In our tests on 28 metals, its plasma frequencies missed the measured ones by 13% in the median and were mostly too high, most of all in the magnets Fe and FeSn, at 1.7 and 2.6 times the measured."}, "notes": ["BoltzTraP2 interpolated the bands from 432 irreducible k-points. The sums over the Fermi surface are at 300 K, without spin–orbit coupling, averaged over magnetic domains. The plasma frequency is Drude's, unscreened. All electrons are taken to have one mean free path λ, which isn't calculated. Correlations that make electrons heavier are left out.", "These are the figures of the magnetic order that is given, and can change much with that order.", "The remaining notes are on the crystal's structure and ground state.", "r²SCAN can give a metal moments that are too large, or that the real one lacks, and can choose the wrong order."], "caution": "The crystal's structure or ground state is in some doubt; see the notes after the results.", "values": {"plasma_frequency_eV": 3.02, "rms_fermi_velocity_1e5_m_per_s": 4.0, "resistivity_times_mean_free_path_1e-16_ohm_m2": 23.1}, "structure": {"cell": {"a": 6.087}, "sites": [["Ta", "4a", 0, 0, 0], ["Co", "4c", 0.25, 0.25, 0.25], ["Ir", "4d", 0.75, 0.75, 0.75], ["Zn", "4b", 0.5, 0.5, 0.5]], "relaxed_in": "r²SCAN", "starting_structure": "a calculated one from the Open Quantum Materials Database"}, "ground_state": {"method": "r²SCAN", "program": "dft", "energy_above_hull_meV_per_atom": 0, "magnetic_order": "antiferromagnetic"}, "notes_on_the_results": {"notes": ["On their own k-mesh, these sums have 0.31 states per eV and atom at the Fermi level.", "The remaining notes are on the crystal's structure and ground state.", "In its magnetic order, a distortion strains the crystal by up to 0.3%, which is averaged out in the structure that is given."]}, "run_times": {"this_property": ["r²SCAN single point with band energies, 5 runs (8 atoms, 768 k-points, spin-polarised): from 14 s (bands at 75 k-points) to 52 s (bands at 320 k-points) on 16 vCPUs (AMD EPYC), summing to 2.4 min.", "BoltzTraP2, band interpolation and Boltzmann transport, 3 runs (8 atoms, 6 bands): from 7 s (75 irreducible k-points) to 9 s (432 irreducible k-points) on 4 vCPUs (AMD EPYC), summing to 23 s.", "Together these used 40 vCPU-minutes."]}}